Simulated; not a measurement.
{"formula": "CaAl2As2O7", "space_group": "R32", "property": "orbital make-up of the electronic states", "method": {"name": "r²SCAN, with Löwdin's projections of the states", "program": "our DFT code", "known_error": "In our tests on 61 crystals, our DFT code and VASP agreed within 0.05 eV on a centre and 1 point on a share nine times in ten, but another choice of orbitals often changes a share by 10 to 60% of itself, and typically moves a centre by 0.1 eV, or by 0.3 for an early metal's d and 0.7 for a metal's p."}, "notes": ["Our DFT code projects the states on free atoms' orbitals, made orthogonal by Löwdin's method, and our own script averages over energy, so counts and shares are approximate.", "A shell's centre is the mean energy of the middle 80% of its filled states, over all its element's atoms, and its marks are the means around their 10% and 90% points. Its count includes its share of the bonds, so a formally empty shell has one too.", "What a shell has below the lowest energy that is counted, as in the 2s bands of N, O and F, is left out, so its count can be short.", "Energies are from the valence-band top, and states are counted down to −12 eV, or −17 for As 4s. A shell may have gaps between its marks, so its centre is a mean and needn't be a level. Weight in a distant band can pull a mark far out, and the centre too.", "The shares of the highest filled and the lowest empty state are means over any states that are degenerate with them. Those within 0.3 eV can differ, since a flatter band nearby can outweigh that state.", "The rest of the states lies in shells that aren't named, such as most elements' outer s, or in no orbital, as between the atoms. Most metals' empty p shells aren't projected on, so their neighbours' counts and shares take in part of that weight.", "The empty d shell of Ca is projected on for the shares, and not for the counts.", "The d shell of Ca is wide enough to take in part of the neighbours' states, so its weight in the filled states can be too high.", "The remaining notes are on the crystal's structure and ground state.", "The gap in r²SCAN is typically 20 to 30% too narrow, by our tests."], "values": {"filled_shells": {"Al 3p": {"electrons_per_atom": 0.7, "centre_eV": -3.7, "lower_mark_eV": -6.4, "upper_mark_eV": -1.4}, "As 4s": {"electrons_per_atom": 1.3, "centre_eV": -6.63, "lower_mark_eV": -9.3, "upper_mark_eV": -0.1}, "As 4p": {"electrons_per_atom": 1.7, "centre_eV": -3.64, "lower_mark_eV": -5.5, "upper_mark_eV": -0.2}, "O 2p": {"electrons_per_atom": 5.1, "centre_eV": -2.91, "lower_mark_eV": -5.9, "upper_mark_eV": -0.8}}, "shares_within_0.3_eV_of_the_valence_band_top_percent": {"O 2p": 61, "As 4p": 19, "As 4s": 17, "Ca 3d": 1, "Al 3p": 1, "the rest": 2}, "shares_within_0.3_eV_of_the_conduction_band_bottom_percent": {"As 4p": 51, "O 2p": 16, "Ca 3d": 9, "Al 3p": 5, "the rest": 19}, "shares_of_the_highest_filled_state_percent": {"O 2p": 55, "As 4s": 22, "As 4p": 19, "Al 3p": 2, "the rest": 2}, "shares_of_the_lowest_empty_state_percent": {"As 4p": 52, "O 2p": 15, "Ca 3d": 9, "Al 3p": 5, "the rest": 19}}, "structure": {"cell": {"a": 5.112, "c": 22.973}, "sites": [["Ca", "3a", 0, 0, 0], ["Al", "6c", 0, 0, 0.4262], ["As", "6c", 0, 0, 0.2293], ["O", "3b", 0, 0, 0.5], ["O", "18f", 0.0134, 0.3859, 0.9352]], "relaxed_in": "r²SCAN", "starting_structure": "a calculated one from the Open Quantum Materials Database"}, "ground_state": {"method": "r²SCAN", "program": "our DFT code", "energy_above_hull_meV_per_atom": 18, "magnetic_order": "none"}, "run_times": {"this_property": ["Our DFT code, r²SCAN single point with density of states, 2 runs (12 atoms, 6×6×6 k-mesh, 13×13×13 k-mesh for the density of states): 25 to 26 s each on 16 vCPUs (AMD EPYC).", "Of these, the runs added for the analysis of the shells (methods run: r²SCAN) used 6.7 vCPU-minutes.", "Of these, the runs added for the analysis of the band edges (methods run: r²SCAN) used 6.9 vCPU-minutes.", "A calculation may also rest on runs that weren't added for it."]}}